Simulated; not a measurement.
{"formula": "FePd2Se2", "space_group": "Ibam", "property": "orbital make-up of the electronic states", "method": {"name": "r²SCAN, with Löwdin's projections of the states", "program": "our DFT code", "known_error": "In our tests on 61 crystals, our DFT code and VASP agreed within 0.05 eV on a centre and 1 point on a share nine times in ten, but another choice of orbitals often changes a share by 10 to 60% of itself, and typically moves a centre by 0.1 eV, or by 0.3 for an early metal's d and 0.7 for a metal's p."}, "notes": ["Our DFT code projects the states on free atoms' orbitals, made orthogonal by Löwdin's method, and our own script averages over energy, so counts and shares are approximate.", "A shell's centre is the mean energy of the middle 80% of its filled states, over all its element's atoms, and its marks are the means around their 10% and 90% points. Its count includes its share of the bonds, so a formally empty shell has one too.", "Energies are from the Fermi level, and states are counted down to −12 eV, or −17 for Se 4p. A shell may have gaps between its marks, so its centre is a mean and needn't be a level. Weight in a distant band can pull a mark far out, and the centre too.", "Densities of states are of both spins, and are converged to about 5%, except beside narrow peaks and in dips. Those at the Fermi level are averaged over about 0.1 eV, so beside a steep edge they take in its tail.", "The rest of the states lies in shells that aren't named, such as most elements' outer s, or in no orbital, as between the atoms. Most metals' empty p shells aren't projected on, so their neighbours' counts and shares take in part of that weight.", "These states are calculated without spin–orbit coupling, which would split Se 4p.", "The remaining notes are on the crystal's structure and ground state.", "r²SCAN can give a metal moments that are too large, or that the real one lacks, and can choose the wrong order."], "caution": "The crystal's structure or ground state is in some doubt; see the notes after the results.", "structure": {"cell": {"a": 6.147, "b": 10.888, "c": 4.985}, "sites": [["Fe", "4a", 0, 0, 0.25], ["Pd", "8j", 0.1249, 0.3907, 0], ["Se", "8j", 0.2185, 0.1453, 0]], "relaxed_in": "r²SCAN", "starting_structure": "a calculated one from the Materials Project"}, "values": {"filled_shells": {"Fe 3d": {"electrons_per_atom": 6.6, "centre_eV": -3.06, "lower_mark_eV": -5.4, "upper_mark_eV": -0.8}, "Pd 4d": {"electrons_per_atom": 9.2, "centre_eV": -2.74, "lower_mark_eV": -5.1, "upper_mark_eV": -1.1}, "Se 4p": {"electrons_per_atom": 4.4, "centre_eV": -4.61, "lower_mark_eV": -6.6, "upper_mark_eV": -1.1}}, "states_at_the_fermi_level_per_eV_per_atom": 0.47, "mean_states_per_eV_per_atom_in_ranges_from_the_fermi_level": {"−1.5 to 0 eV": 0.76, "−0.3 to 0 eV": 0.52, "0 to 0.3 eV": 0.5, "0 to 1.5 eV": 0.59}, "shares_at_the_fermi_level_percent": {"Pd 4d": 36, "Se 4p": 34, "Fe 3d": 23, "the rest": 7}, "states_at_the_fermi_level_per_eV_per_atom_of_its_element": {"Fe 3d": 0.55, "Pd 4d": 0.43, "Se 4p": 0.4}}, "ground_state": {"method": "r²SCAN", "program": "our DFT code", "energy_above_hull_meV_per_atom": 90, "magnetic_order": "antiferromagnetic"}, "notes_on_the_results": {"notes": ["Within 1.5 eV of the Fermi level the density of states, per eV and atom and averaged over about 0.1 eV, is highest (1.11) at the lower end of that range. Within 1.5 eV of the Fermi level it is lowest (0.45) at +0.45 eV.", "The remaining notes are on the crystal's structure and ground state.", "In its magnetic order, a distortion strains the crystal by up to 0.5% and shifts atoms by up to 0.06 Å, which is averaged out in the structure that is given."]}, "run_times": {"this_property": ["Our DFT code, r²SCAN single point with density of states (20 atoms, 180 k-points, 1,089-point k-mesh for the density of states, spin-polarised): 3.8 min on 16 vCPUs (AMD EPYC)."]}}